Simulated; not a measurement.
{"formula": "Lu2CoGa8", "space_group": "P4/mmm", "property": "orbital make-up of the electronic states", "method": {"name": "r²SCAN, with Löwdin's projections of the states", "program": "our DFT code", "known_error": "In our tests on 61 crystals, our DFT code and VASP agreed within 0.05 eV on a centre and 1 point on a share nine times in ten, but another choice of orbitals often changes a share by 10 to 60% of itself, and typically moves a centre by 0.1 eV, or by 0.3 for an early metal's d and 0.7 for a metal's p."}, "notes": ["Our DFT code projects the states on free atoms' orbitals, made orthogonal by Löwdin's method, and our own script averages over energy, so counts and shares are approximate.", "A shell's centre is the mean energy of the middle 80% of its filled states, over all its element's atoms, and its marks are the means around their 10% and 90% points. Its count includes its share of the bonds, so a formally empty shell has one too.", "Energies are from the Fermi level, and states are counted down to −12 eV, or −17 for Lu 5d, Ga 4s and Ga 4p. A shell may have gaps between its marks, so its centre is a mean and needn't be a level. Weight in a distant band can pull a mark far out, and the centre too.", "Densities of states are of both spins, and are converged to about 5%, except beside narrow peaks and in dips. Those at the Fermi level are averaged over about 0.1 eV, so beside a steep edge they take in its tail.", "The rest of the states lies in shells that aren't named, such as most elements' outer s, or in no orbital, as between the atoms. Most metals' empty p shells aren't projected on, so their neighbours' counts and shares take in part of that weight.", "The d shell of Lu is wide enough to take in part of the neighbours' states, so its weight in the filled states and at the Fermi level can be too high.", "r²SCAN puts Lu's filled 4f levels too high, so their centre is too shallow.", "These states are calculated without spin–orbit coupling, which would split Lu 4f."], "structure": {"cell": {"a": 4.149, "c": 10.829}, "sites": [["Lu", "2g", 0, 0, 0.3073], ["Co", "1a", 0, 0, 0], ["Ga", "2e", 0, 0.5, 0.5], ["Ga", "2h", 0.5, 0.5, 0.3037], ["Ga", "4i", 0, 0.5, 0.118]], "relaxed_in": "r²SCAN", "starting_structure": "a calculated one from the Materials Project"}, "values": {"filled_shells": {"Lu 5d": {"electrons_per_atom": 2.6, "centre_eV": -3.18, "lower_mark_eV": -7.6, "upper_mark_eV": -0.7}, "Lu 4f": {"electrons_per_atom": 14.0, "centre_eV": -4.94, "lower_mark_eV": -5.0, "upper_mark_eV": -4.9}, "Co 3d": {"electrons_per_atom": 8.0, "centre_eV": -1.88, "lower_mark_eV": -3.5, "upper_mark_eV": -0.9}, "Ga 4s": {"electrons_per_atom": 1.0, "centre_eV": -6.65, "lower_mark_eV": -10.0, "upper_mark_eV": -2.7}, "Ga 4p": {"electrons_per_atom": 2.0, "centre_eV": -3.85, "lower_mark_eV": -8.6, "upper_mark_eV": -1.0}}, "states_at_the_fermi_level_per_eV_per_atom": 0.35, "mean_states_per_eV_per_atom_in_ranges_from_the_fermi_level": {"−1.5 to 0 eV": 0.46, "−0.3 to 0 eV": 0.28, "0 to 0.3 eV": 0.35, "0 to 1.5 eV": 0.37}, "shares_at_the_fermi_level_percent": {"Ga 4p": 43, "Lu 5d": 20, "Co 3d": 18, "Ga 4s": 15, "the rest": 3}, "states_at_the_fermi_level_per_eV_per_atom_of_its_element": {"Lu 5d": 0.38, "Lu 4f": 0.007, "Co 3d": 0.7, "Ga 4s": 0.071, "Ga 4p": 0.21}}, "ground_state": {"method": "r²SCAN", "program": "our DFT code", "energy_above_hull_meV_per_atom": 0, "magnetic_order": "none"}, "notes_on_the_results": {"notes": ["Within 1.5 eV of the Fermi level the density of states, per eV and atom and averaged over about 0.1 eV, is highest (0.82) at the lower end of that range. Within 1.5 eV of the Fermi level it is lowest (0.27) at −0.20 eV."]}, "run_times": {"this_property": ["Our DFT code, r²SCAN single point with density of states (11 atoms, 324 k-points, 1,536-point k-mesh for the density of states): 28 s on 16 vCPUs (AMD EPYC)."]}}